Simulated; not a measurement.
{"series": "The ions of Si(NEt2)X, in the gas", "what_changes": "the ligand X", "about": "These values are gathered from the members' own records, and the series may have further members that aren't given here. A pair of members is compared in the methods that have both. The methods disagree on it if two put it in opposite orders, each by more than any stated margin, and it's otherwise too close to tell if one is within that margin. Signs are counted likewise. A percentage is null where the mean size is within the margin. Agreement between methods doesn't show that they're right.", "quantities": [{"quantity": "the vertical ionisation energy, in eV", "methods_and_checks": ["Single points in PySCF, in a triple-zeta basis with diffuse functions (quadruple zeta for CCSD(T)), on ωB97X-D3(BJ) structures, with a shared spin–orbit shift and, unless the value is vertical, zero-point energy. A member may never have been made. The check that follows covers only the members that are marked as within it. On 58 measured vertical ionisation energies of main-group molecules (all closed-shell, and mostly halides, hydrides and organics), ωB97M-V is off by a mean of 0.14 eV (1.3%), which passes the limit of 3% that was set beforehand, as do its trends."], "members": [{"member": "SiH(NEt2) (X = H)", "ωB97M-V": 8.33, "PBE0-D3(BJ)": 8.12, "r²SCAN-D4": 8.0, "B2GP-PLYP-D3(BJ)": 8.17, "CCSD(T)": 8.31}, {"member": "SiMe(NEt2) (X = Me)", "ωB97M-V": 7.9, "PBE0-D3(BJ)": 7.69, "r²SCAN-D4": 7.58, "B2GP-PLYP-D3(BJ)": 7.75, "CCSD(T)": 7.9}, {"member": "Si(NEt2)2 (X = NEt2, diethylamido)", "ωB97M-V": 7.53, "PBE0-D3(BJ)": 7.26, "r²SCAN-D4": 7.09, "B2GP-PLYP-D3(BJ)": 7.4}], "agreement": {"margin": 0.05, "all methods": {"on_each_member's_sign": {"agree": 3, "disagree": 0}, "on_each_pair's_order": {"agree": 3, "disagree": 0}}, "PBE0-D3(BJ) against ωB97M-V": {"on_each_member's_sign": {"agree": 3, "disagree": 0}, "on_each_pair's_order": {"agree": 3, "disagree": 0}, "mean_difference": -0.23, "mean_absolute_difference_as_percent_of_the_mean_size": 2.9, "mean_absolute_difference_in_changes_between_members_as_percent_of_their_mean_size": 7.5}, "r²SCAN-D4 against ωB97M-V": {"on_each_member's_sign": {"agree": 3, "disagree": 0}, "on_each_pair's_order": {"agree": 3, "disagree": 0}, "mean_difference": -0.363, "mean_absolute_difference_as_percent_of_the_mean_size": 4.6, "mean_absolute_difference_in_changes_between_members_as_percent_of_their_mean_size": 15.0}, "B2GP-PLYP-D3(BJ) against ωB97M-V": {"on_each_member's_sign": {"agree": 3, "disagree": 0}, "on_each_pair's_order": {"agree": 3, "disagree": 0}, "mean_difference": -0.147, "mean_absolute_difference_as_percent_of_the_mean_size": 1.9, "mean_absolute_difference_in_changes_between_members_as_percent_of_their_mean_size": 3.8}, "CCSD(T) against ωB97M-V": {"on_each_member's_sign": {"agree": 2, "disagree": 0}, "on_each_pair's_order": {"agree": 1, "disagree": 0}, "mean_difference": -0.01, "mean_absolute_difference_as_percent_of_the_mean_size": 0.1, "mean_absolute_difference_in_changes_between_members_as_percent_of_their_mean_size": 4.7}}}, {"quantity": "the adiabatic ionisation energy, in eV", "methods_and_checks": ["Single points in PySCF, in a triple-zeta basis with diffuse functions (quadruple zeta for CCSD(T)), on ωB97X-D3(BJ) structures, with a shared spin–orbit shift and, unless the value is vertical, zero-point energy. A member may never have been made. Each ion has the lowest form that any start reached. Other isomers weren't searched for, and may lie lower. The check that follows covers only the members that are marked as within it. On 34 measured adiabatic ionisation energies of main-group molecules (mostly small hydrides, halides and alkyls, and none of Ga, In, Sn or Zn), ωB97M-V is off by a mean of 0.16 eV (1.6%), which passes the limit of 3% that was set beforehand, as do its trends."], "members": [{"member": "SiH(NEt2) (X = H)", "ωB97M-V": 7.86, "PBE0-D3(BJ)": 7.64, "r²SCAN-D4": 7.53, "B2GP-PLYP-D3(BJ)": 7.7, "CCSD(T)": 7.87}, {"member": "SiMe(NEt2) (X = Me)", "ωB97M-V": 7.43, "PBE0-D3(BJ)": 7.2, "r²SCAN-D4": 7.1, "B2GP-PLYP-D3(BJ)": 7.28, "CCSD(T)": 7.46}, {"member": "Si(NEt2)2 (X = NEt2, diethylamido)", "ωB97M-V": 7.19, "PBE0-D3(BJ)": 6.93, "r²SCAN-D4": 6.83, "B2GP-PLYP-D3(BJ)": 7.04}], "agreement": {"margin": 0.05, "all methods": {"on_each_member's_sign": {"agree": 3, "disagree": 0}, "on_each_pair's_order": {"agree": 3, "disagree": 0}}, "PBE0-D3(BJ) against ωB97M-V": {"on_each_member's_sign": {"agree": 3, "disagree": 0}, "on_each_pair's_order": {"agree": 3, "disagree": 0}, "mean_difference": -0.237, "mean_absolute_difference_as_percent_of_the_mean_size": 3.2, "mean_absolute_difference_in_changes_between_members_as_percent_of_their_mean_size": 6.0}, "r²SCAN-D4 against ωB97M-V": {"on_each_member's_sign": {"agree": 3, "disagree": 0}, "on_each_pair's_order": {"agree": 3, "disagree": 0}, "mean_difference": -0.34, "mean_absolute_difference_as_percent_of_the_mean_size": 4.5, "mean_absolute_difference_in_changes_between_members_as_percent_of_their_mean_size": 4.5}, "B2GP-PLYP-D3(BJ) against ωB97M-V": {"on_each_member's_sign": {"agree": 3, "disagree": 0}, "on_each_pair's_order": {"agree": 3, "disagree": 0}, "mean_difference": -0.153, "mean_absolute_difference_as_percent_of_the_mean_size": 2.0, "mean_absolute_difference_in_changes_between_members_as_percent_of_their_mean_size": 1.5}, "CCSD(T) against ωB97M-V": {"on_each_member's_sign": {"agree": 2, "disagree": 0}, "on_each_pair's_order": {"agree": 1, "disagree": 0}, "mean_difference": 0.02, "mean_absolute_difference_as_percent_of_the_mean_size": 0.3, "mean_absolute_difference_in_changes_between_members_as_percent_of_their_mean_size": 4.7}}}, {"quantity": "the peak of the total cross section for ionisation by electrons, in Å²", "methods_and_checks": ["The binary-encounter-Bethe (BEB) model, on PySCF's Hartree–Fock orbitals with its threshold moved to DFT's ionisation energy, or on G₀W₀'s levels from ωB97X-D3(BJ). Both have core potentials beyond Ne. On 13 measured peak cross sections of main-group molecules (etchants, CO2 and halides of Si, Ga, Ge and Sn), BEB on Hartree–Fock's levels is off by a mean of 1.54 Å² (20.6%), and it misses the limits that were set beforehand (20% in values, 50% in their differences, and 85% of those with the right sign). On those 13, BEB on G₀W₀'s levels is off by 22.7%, and misses the limits too. On 7 more (alcohols, oxides of nitrogen and C2H2), which are too few to judge, the two are off by 12.5% and 20.6%, or 16.1% and 19.5% with a rough value for SiMe4."], "members": [{"member": "SiH(NEt2) (X = H)", "BEB on Hartree–Fock's levels": 16.5, "BEB on G₀W₀'s levels": 18.2}, {"member": "SiMe(NEt2) (X = Me)", "BEB on Hartree–Fock's levels": 19.2, "BEB on G₀W₀'s levels": 21.3}, {"member": "Si(NEt2)2 (X = NEt2, diethylamido)", "BEB on Hartree–Fock's levels": 28.8, "BEB on G₀W₀'s levels": 32.5}], "agreement": {"BEB on G₀W₀'s levels against BEB on Hartree–Fock's levels": {"on_each_member's_sign": {"agree": 3, "disagree": 0}, "on_each_pair's_order": {"agree": 3, "disagree": 0}, "mean_difference": 2.5, "mean_absolute_difference_as_percent_of_the_mean_size": 11.6, "mean_absolute_difference_in_changes_between_members_as_percent_of_their_mean_size": 16.3}}}, {"quantity": "the mean static electronic polarisability, in Å³", "methods_and_checks": ["ωB97M-V without its VV10 term, in PySCF, with all electrons in x2c-TZVPPall and diffuse functions. The polarisability is the electronic part alone, from the dipole in small static fields. The check that follows covers only the members that are marked as within it. On 16 measured polarisabilities (of hydrides, halides, three metallocenes and OsO4), ωB97M-V is off by a mean of 0.31 Å³ (3.6%), which passes the limit of 6% that was set beforehand, as do its trends."], "members": [{"member": "SiH(NEt2) (X = H)", "ωB97M-V": 13.9}, {"member": "SiMe(NEt2) (X = Me)", "ωB97M-V": 15.8}, {"member": "Si(NEt2)2 (X = NEt2, diethylamido)", "ωB97M-V": 22.4}]}]}